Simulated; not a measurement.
{"formula": "C15H13Br2MnN3", "space_group": "P-1", "property": "Bader charges", "method": {"name": "r²SCAN+rVV10, with Bader's analysis of the density", "program": "our DFT code", "known_error": "In our tests on over 100 crystals, our DFT code's and VASP's mean charges of an element differed by 0.01 e in the median, and by about 0.3 e at most, in perchlorates, where our DFT code's match a calculation with all the electrons."}, "notes": ["Sites are numbered by element in the order of the structure's list, and are given only where an element's atoms differ by 0.05 e or more.", "A Bader charge is not an oxidation state: in a salt it's usually smaller, and in an alloy it also counts how the atoms share the space.", "Our own script averages the atoms' charges, and gives any maximum of the density on a bond between two like atoms of a non-metal or metalloid to those atoms.", "The remaining notes are on the crystal's structure and ground state.", "Without a U, the gap in r²SCAN+rVV10 of a compound with moments on an open d shell can be several times too narrow.", "r²SCAN+rVV10 can choose the wrong magnetic order, or give one to a crystal that really has none."], "structure": {"cell": {"a": 8.802, "b": 9.824, "c": 9.744, "alpha": 103.35, "beta": 109.67, "gamma": 97.33}, "sites": [["N", "2i", 0.0209, 0.0049, 0.2181], ["N", "2i", 0.0211, 0.2905, 0.2805], ["N", "2i", 0.329, 0.2579, 0.4554], ["H", "2i", 0.0131, 0.0992, 0.7853], ["H", "2i", 0.0179, 0.6194, 0.6814], ["H", "2i", 0.0364, 0.406, 0.0605], ["H", "2i", 0.124, 0.0148, 0.1921], ["H", "2i", 0.2456, 0.1637, 0.0258], ["H", "2i", 0.2441, 0.6467, 0.905], ["H", "2i", 0.259, 0.7075, 0.3876], ["H", "2i", 0.2865, 0.4918, 0.0155], ["H", "2i", 0.267, 0.5931, 0.5923], ["H", "2i", 0.4782, 0.0796, 0.1862], ["H", "2i", 0.436, 0.5193, 0.8122], ["H", "2i", 0.48, 0.822, 0.1254], ["H", "2i", 0.4752, 0.1947, 0.6307], ["Mn", "2i", 0.0874, 0.1617, 0.4597], ["C", "2i", 0.1107, 0.9525, 0.8838], ["C", "2i", 0.1121, 0.8066, 0.8508], ["C", "2i", 0.1564, 0.3979, 0.1342], ["C", "2i", 0.1666, 0.3374, 0.2502], ["C", "2i", 0.2434, 0.0501, 0.0045], ["C", "2i", 0.2444, 0.76, 0.9375], ["C", "2i", 0.2992, 0.4477, 0.1096], ["C", "2i", 0.3218, 0.3227, 0.3447], ["C", "2i", 0.3741, 0.003, 0.0934], ["C", "2i", 0.375, 0.8577, 0.0596], ["C", "2i", 0.3751, 0.6977, 0.4659], ["C", "2i", 0.3796, 0.6353, 0.5788], ["C", "2i", 0.4521, 0.4385, 0.2022], ["C", "2i", 0.4668, 0.3759, 0.3213], ["C", "2i", 0.4756, 0.2488, 0.5455], ["Br", "2i", 0.0894, 0.3675, 0.6839], ["Br", "2i", 0.2197, 0.9787, 0.5897]], "relaxed_in": "r²SCAN+rVV10", "starting_structure": "a measured one from the Crystallography Open Database"}, "values": {"mean_charges_e": {"N": -1.25, "H": 0.16, "Mn": 1.39, "C": 0.12, "Br": -0.72}, "charges_of_unlike_sites_e": {"N1": -1.2, "N2": -1.2, "N3": -1.36, "H1": 0.42, "H2": 0.43, "H3": 0.07, "H4": 0.42, "H5": 0.07, "H6": 0.05, "H7": 0.11, "H8": 0.07, "H9": 0.09, "H10": 0.07, "H11": 0.08, "H12": 0.06, "H13": 0.09, "C1": 0.36, "C2": 0.32, "C3": -0.02, "C4": 0.31, "C5": -0.05, "C6": -0.04, "C7": -0.03, "C8": 0.5, "C9": -0.04, "C10": -0.03, "C11": 0.0, "C12": -0.04, "C13": -0.03, "C14": -0.01, "C15": 0.58}, "mean_basin_volumes_Å3": {"N": 12.9, "H": 5.9, "Mn": 11.6, "C": 10.4, "Br": 39.3}}, "ground_state": {"method": "r²SCAN+rVV10", "program": "our DFT code", "energy_above_hull_meV_per_atom": 176, "magnetic_order": "antiferromagnetic"}, "notes_on_the_results": {"notes": ["The basins leave out 4% of the cell, where the density is under 0.001 electrons per bohr³."]}, "run_times": {"this_property": ["Our DFT code, r²SCAN+rVV10 single point with Bader charges (68 atoms, 60 k-points, spin-polarised): 3.7 min on 16 vCPUs (AMD EPYC)."]}}